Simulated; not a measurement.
{"formula": "AlN", "space_group": "P6_3mc", "property": "a dopant's or impurity's charge states, levels and formation energy", "of": {"defect": "interstitial B"}, "series": ["Guests between the atoms in AlN (P6_3mc)", "B between the atoms in different crystals"], "results": {"r²SCAN": {"method": {"name": "r²SCAN supercell at one k-point, searched from several starting structures in PBEsol, corrected for its size, and set against HSE06's band edges, with the energies of the states that are stable or nearly so from a larger supercell of 156 atoms", "program": "VASP 6.6.1 for the supercells and the alignment of the band edges, and our DFT code for the host's permittivities, gap in HSE06 and competing phases, with our own scripts for the search, the relaxations and the size correction", "known_error": "As it's run here, against 10 measured levels of interstitials (all in Si or Ge), this method was 0.08 eV off on average, or 7% of the gap (18% at worst), where guessing mid-gap is 27% off. Any that it didn't find in the gap (2) count as at its edge. That passed our mark. The tests of the method as it's run here weren't blind: the calculation, and our rules for which values count, were refined after results on those cases had been seen, though nothing was fitted to them. Formation energies were checked only for 8 interstitial 3d metals in Si, and were 0.43 eV (16%) from measured ones on average, and mostly too low.", "formation_energies": "They are VASP's, all shifted by under 0.01 eV, which is our DFT code's difference from it on single points at a charge of +1, each with its own elements. That is because VASP's PAW files here are lighter."}, "values": {"host_band_gap_in_HSE06_eV": 5.6, "stable_charges": [3, 2, 1, 0, -1, -2, -3], "transition_levels": [{"charges": "+3/+2", "above_valence_band_eV": 2.22, "below_conduction_band_eV": 3.38}, {"charges": "+2/+1", "above_valence_band_eV": 2.63, "below_conduction_band_eV": 2.97}, {"charges": "+1/0", "above_valence_band_eV": 4.01, "below_conduction_band_eV": 1.59}, {"charges": "0/-1", "above_valence_band_eV": 4.49, "below_conduction_band_eV": 1.11}, {"charges": "-1/-2", "above_valence_band_eV": 5.12, "below_conduction_band_eV": 0.47}, {"charges": "-2/-3", "above_valence_band_eV": 5.44, "below_conduction_band_eV": 0.15}], "formation_energy_with_fermi_level_at_valence_band_top_eV": {"+3": -2.38, "+2": -0.16, "+1": 2.47, "0": 6.48, "-1": 10.97, "-2": 16.09, "-3": 21.53}, "formation_energy_with_fermi_level_in_mid_gap_eV": 5.27, "growth_for_these_energies": {"favours_the_defect": "most", "chemical_potentials_from_elements_at_0_K_eV": {"B": 0.0}, "in_equilibrium_with": ["elemental B"]}, "unpaired_electrons": {"+3": 0, "+2": 1, "+1": 0, "0": 1, "-1": 2, "-2": 1, "-3": 0}, "capture_of_a_carrier": {"charge_before": 2, "captures": "electron", "zero_phonon_line_eV": 2.97, "relaxation_energy_eV": 1.34, "mean_phonon_energy_meV": null, "huang_rhys_factor": null, "classical_barrier_to_nonradiative_capture_eV": null, "emission_peak_if_radiative_eV": 1.63, "emission_width_at_300_K_eV": 0.78}}, "bader_charges": {"method": "Bader's partition of r²SCAN's density in our DFT code, on VASP's structures and spins, in units of e. They are usually much smaller than formal charges.", "by_the_cell's_charge": {"+3": {"guest": 2.18, "nearest_neighbours": [{"element": "N", "count": 3, "mean_charge": -2.46, "in_the_perfect_crystal": -2.5}]}, "+2": {"guest": 1.45, "nearest_neighbours": [{"element": "N", "count": 3, "mean_charge": -2.48, "in_the_perfect_crystal": -2.5}]}, "+1": {"guest": 0.63, "nearest_neighbours": [{"element": "N", "count": 1, "mean_charge": -2.52, "in_the_perfect_crystal": -2.5}]}, "0": {"guest": -0.04, "nearest_neighbours": [{"element": "N", "count": 1, "mean_charge": -2.53, "in_the_perfect_crystal": -2.5}]}, "−1": {"guest": -0.67, "nearest_neighbours": [{"element": "N", "count": 1, "mean_charge": -2.55, "in_the_perfect_crystal": -2.5}]}, "−2": {"guest": -1.37, "nearest_neighbours": [{"element": "N", "count": 1, "mean_charge": -2.48, "in_the_perfect_crystal": -2.5}]}, "−3": {"guest": -2.18, "nearest_neighbours": [{"element": "N", "count": 1, "mean_charge": -2.39, "in_the_perfect_crystal": -2.5}]}}}, "second_code": {"method": "Our DFT code repeated the stable states in r²SCAN as single points on VASP's structures and spins, with its own PAW files and its own energies of the elements. It then searched each for a lower electronic state, with the spin free and the atoms held. The structures, the band edges, any change in a larger supercell and any hydrogen-like estimate are taken from the first calculation, so those aren't checked.", "levels_above_valence_band": {"(+3/+2)": {"VASP_eV": 2.22, "dft_eV": 2.28, "difference_as_percent_of_the_gap": 1.0}, "(+2/+1)": {"VASP_eV": 2.63, "dft_eV": 2.65, "difference_as_percent_of_the_gap": 0.5}, "(+1/0)": {"VASP_eV": 4.01, "dft_eV": 4.01, "difference_as_percent_of_the_gap": 0.0}, "(0/−1)": {"VASP_eV": 4.49, "dft_eV": 4.47, "difference_as_percent_of_the_gap": -0.3}, "(−1/−2)": {"VASP_eV": 5.12, "dft_eV": 5.1, "difference_as_percent_of_the_gap": -0.4}, "(−2/−3)": {"VASP_eV": 5.44, "dft_eV": 5.43, "difference_as_percent_of_the_gap": -0.3}}, "formation_energy_from_the_elements_in_mid_gap": {"VASP_eV": 5.27, "dft_eV": 5.27, "difference_as_percent": 0.0}, "search_by_charge": {"+3": "It found no state more than 0.05 eV lower.", "+2": "It found no state more than 0.05 eV lower.", "+1": "It found no state more than 0.05 eV lower.", "0": "It found no state more than 0.05 eV lower.", "−1": "It found no state more than 0.05 eV lower.", "−2": "It found no state more than 0.05 eV lower.", "−3": "It found no state more than 0.05 eV lower."}}, "g0w0": {"method": "Our DFT code ran G₀W₀ from r²SCAN, without spin–orbit coupling, on the host's own cell, with a k-mesh of 5×5×3, and on the defect's closed shells, with the supercell's 64 sites and one k-point. A closed shell's quasiparticle gives the level with the atoms held, and our own code corrects that for the cell's size, taking its charge as a point. VASP's energy of the relaxation that follows is added where an electron leaves, and subtracted where one arrives. A level that takes several electrons at once is the mean of its steps. These levels weren't converged in the cell's size or checked against measurements, and a d or f level can depend strongly on the functional from which G₀W₀ starts.", "host's_gap_eV": 6.4, "levels": {"(+3/+2)": {"r²SCAN's_level_as_percent_of_HSE06's_gap": 40, "G₀W₀'s_level_above_its_valence_band_eV": 2.66, "as_percent_of_its_gap": 42, "steps": [{"from_charge": 3, "to_charge": 2, "G₀W₀'s_level_with_the_atoms_held_eV": 3.7, "r²SCAN's_relaxation_energy_eV": 1.18, "change_in_a_larger_supercell_eV": 0.14}]}, "(+2/+1)": {"r²SCAN's_level_as_percent_of_HSE06's_gap": 47, "G₀W₀'s_level_above_its_valence_band_eV": 2.6, "as_percent_of_its_gap": 41, "steps": [{"from_charge": 1, "to_charge": 2, "G₀W₀'s_level_with_the_atoms_held_eV": -0.05, "r²SCAN's_relaxation_energy_eV": 2.62, "change_in_a_larger_supercell_eV": 0.03}]}, "(+1/0)": {"r²SCAN's_level_as_percent_of_HSE06's_gap": 72, "G₀W₀'s_level_above_its_valence_band_eV": 4.39, "as_percent_of_its_gap": 69, "steps": [{"from_charge": 1, "to_charge": 0, "G₀W₀'s_level_with_the_atoms_held_eV": 5.28, "r²SCAN's_relaxation_energy_eV": 0.98, "change_in_a_larger_supercell_eV": 0.1}]}, "(−2/−3)": {"r²SCAN's_level_as_percent_of_HSE06's_gap": 97, "G₀W₀'s_level_above_its_valence_band_eV": 5.78, "as_percent_of_its_gap": 90, "steps": [{"from_charge": -3, "to_charge": -2, "G₀W₀'s_level_with_the_atoms_held_eV": 4.67, "r²SCAN's_relaxation_energy_eV": 0.95, "change_in_a_larger_supercell_eV": 0.16}]}}}}, "HSE06": {"method": {"name": "HSE06 supercell at one k-point, with the atoms relaxed from where r²SCAN left them after a search in PBEsol, and corrected for its size, with r²SCAN's changes of energy in a larger supercell of 156 atoms", "program": "Our DFT code, after the semilocal runs in VASP 6.6.1, with our own scripts for the search, the relaxations and the size correction", "known_error": "As it's run here, against 9 measured levels of interstitials (all in Si or Ge), this method was 0.13 eV off on average, or 12% of the gap (28% at worst), where guessing mid-gap is 26% off. Any that it didn't find in the gap (2) count as at its edge. That missed our pass mark, since it lacked over a fifth of the levels. It gave no value for 1 more. The tests of the method as it's run here weren't blind: the calculation, and our rules for which values count, were refined after results on those cases had been seen, though nothing was fitted to them."}, "values": {"host_band_gap_eV": 5.6, "stable_charges": [3, 2, 1, 0, -1, -2, -3], "transition_levels": [{"charges": "+3/+2", "above_valence_band_eV": 2.3, "below_conduction_band_eV": 3.29}, {"charges": "+2/+1", "above_valence_band_eV": 2.63, "below_conduction_band_eV": 2.96}, {"charges": "+1/0", "above_valence_band_eV": 3.98, "below_conduction_band_eV": 1.62}, {"charges": "0/-1", "above_valence_band_eV": 4.4, "below_conduction_band_eV": 1.19}, {"charges": "-1/-2", "above_valence_band_eV": 4.95, "below_conduction_band_eV": 0.64}, {"charges": "-2/-3", "above_valence_band_eV": 5.29, "below_conduction_band_eV": 0.3}], "capture_of_a_carrier": {"charge_before": 2, "captures": "electron", "zero_phonon_line_eV": 2.96, "relaxation_energy_eV": 1.21, "mean_phonon_energy_meV": null, "huang_rhys_factor": null, "classical_barrier_to_nonradiative_capture_eV": null, "emission_peak_if_radiative_eV": 1.76, "emission_width_at_300_K_eV": 0.75}}}, "DD-RSH-CAM": {"method": {"name": "DD-RSH-CAM supercell at one k-point, with the atoms relaxed from where r²SCAN left them after a search in PBEsol, and corrected for its size, with r²SCAN's changes of energy in a larger supercell of 156 atoms", "program": "Our DFT code, after the semilocal runs in VASP 6.6.1, with our own scripts for the search, the relaxations and the size correction", "known_error": "As it's run here, against 9 measured levels of interstitials (all in Si or Ge), this method was 0.23 eV off on average, or 20% of the gap (54% at worst), and mostly too high, where guessing mid-gap is 26% off. Any that it didn't find in the gap (2) count as at its edge. That missed our pass mark, since it lacked over a fifth of the levels. It gave no value for 1 more. The tests of the method as it's run here weren't blind: the calculation, and our rules for which values count, were refined after results on those cases had been seen, though nothing was fitted to them."}, "values": {"host_band_gap_eV": 6.4, "stable_charges": [3, 2, 1, 0, -1, -2, -3], "transition_levels": [{"charges": "+3/+2", "above_valence_band_eV": 3.0, "below_conduction_band_eV": 3.4}, {"charges": "+2/+1", "above_valence_band_eV": 3.12, "below_conduction_band_eV": 3.28}, {"charges": "+1/0", "above_valence_band_eV": 4.63, "below_conduction_band_eV": 1.77}, {"charges": "0/-1", "above_valence_band_eV": 5.08, "below_conduction_band_eV": 1.32}, {"charges": "-1/-2", "above_valence_band_eV": 5.66, "below_conduction_band_eV": 0.73}, {"charges": "-2/-3", "above_valence_band_eV": 5.97, "below_conduction_band_eV": 0.43}], "capture_of_a_carrier": {"charge_before": 2, "captures": "electron", "zero_phonon_line_eV": 3.28, "relaxation_energy_eV": 1.42, "mean_phonon_energy_meV": null, "huang_rhys_factor": null, "classical_barrier_to_nonradiative_capture_eV": null, "emission_peak_if_radiative_eV": 1.86, "emission_width_at_300_K_eV": 0.8}}}}, "agreement": "The functionals r²SCAN, HSE06 and DD-RSH-CAM agree that this defect can turn positive (a donor level) or negative (an acceptor level), and that it is stable at a charge of +3, +2, +1, 0, −1, −2 and −3. A level counts here however deep it is, and needn't dope the crystal. Of the levels that can be compared, (+3/+2) differs most: r²SCAN, HSE06 and DD-RSH-CAM put it 40%, 41% and 47% of the way up their gaps, and differ by 7% of the gap. These results aren't independent: the hybrids start from r²SCAN's structures and spins, or from each other's, and try no other charge, and r²SCAN takes HSE06's band edges.", "formation_energy_from_the_elements_in_mid_gap": {"about": "The guest comes from its element at 0 K, and any atom that it replaces returns to its own, so no compound limits their chemical potentials. The Fermi level is in the middle of HSE06's gap, and each method has its own lowest charge there. The elements have r²SCAN's structures and magnetic orders in each method, but for weak moments and moves worth under 0.05 eV, and any change that r²SCAN found in a larger supercell is added in each. Unless it's noted otherwise, the r²SCAN and rev-vdW-DF2 values are VASP's, shifted by our DFT code's difference from it on single points in r²SCAN. The HSE06 value comes from the same code and supercells as its levels, with no dispersion forces. The rev-vdW-DF2 value comes from single points in VASP on r²SCAN's structures and spins, at each charge within 0.5 eV of the lowest in r²SCAN. HSE06's and rev-vdW-DF2's formation energies haven't been checked against measurements.", "r²SCAN": {"program": "VASP, shifted towards our DFT code", "charge": 1, "energy_eV": 5.27}, "HSE06": {"program": "our DFT code", "charge": 1, "energy_eV": 5.28, "by_charge_with_fermi_level_at_valence_band_top_eV": {"+3": -2.46, "+2": -0.16, "+1": 2.48, "0": 6.46, "−1": 10.86, "−2": 15.81, "−3": 21.11}}, "rev-vdW-DF2": {"program": "VASP, shifted towards our DFT code", "charge": 1, "energy_eV": 5.26}, "agreement": {"on_the_sign": "they agree", "spread_eV": 0.02, "spread_as_percent_of_the_mean_size": 0}}, "explaining_quantities": {"about": "These are for the first supercell, and the charges that came out stable, except those whose energy is only an estimate. Each functional relaxes from the last one's structure, and stops once it's predicted to gain under 8 meV more (16 in r²SCAN, after its first step), so distances may be a few hundredths of an Å off its own minimum, or still the last one's. One k-point can split bonds that should be equal, by as much as 6% for a soft centre in a narrow gap, and so a splitting of that size doesn't show a real distortion. A guest's move off its site may be false too. Orbitals are Kohn–Sham ones at the supercell's one k-point, which misses the band edges, and count from that functional's own valence-band top with no correction for the cell's charge, so they aren't transition levels. The nearest atoms needn't all be bonded.", "host_band_edges_on_r²SCAN's_structure_with_the_mean_potentials_aligned": {"r²SCAN": {"valence_band_top_eV": 0.0, "conduction_band_bottom_eV": 4.91}, "HSE06": {"valence_band_top_eV": -0.65, "conduction_band_bottom_eV": 4.95}}, "host_static_permittivity_in_r²SCAN_principal_values": [7.8, 7.8, 9.2], "r²SCAN": {"moments_and_shares": "within VASP's atomic spheres", "by_charge": {"+3": {"nearest_atoms_Å": {"N": [1.5, 1.5, 1.51], "Al": [2.18]}, "largest_move_of_a_host_atom_Å": 0.3, "the_cell's_moment_μB": 0, "highest_filled_orbital": {"eV": -0.38, "percent_on_the_guest": 0}, "lowest_empty_orbital": {"eV": 3.55, "percent_on_the_guest": 49}}, "+2": {"no_atom_moved_in_this_functional": true, "nearest_atoms_Å": {"N": [1.59, 1.59, 1.6], "Al": [2.24]}, "largest_move_of_a_host_atom_Å": 0.25, "the_cell's_moment_μB": 1, "moment_on_the_guest_μB": 0.32, "highest_filled_orbital": {"eV": 1.83, "percent_on_the_guest": 43}, "lowest_empty_orbital": {"eV": 3.87, "percent_on_the_guest": 47}}, "+1": {"no_atom_moved_in_this_functional": true, "nearest_atoms_Å": {"N": [1.3], "Al": [1.98, 2.41, 2.41]}, "largest_move_of_a_host_atom_Å": 0.7, "the_cell's_moment_μB": 0, "highest_filled_orbital": {"eV": 0.4, "percent_on_the_guest": 30}, "lowest_empty_orbital": {"eV": 4.07, "percent_on_the_guest": 50}}, "0": {"nearest_atoms_Å": {"N": [1.35], "Al": [1.96, 2.1, 2.39]}, "largest_move_of_a_host_atom_Å": 0.89, "the_cell's_moment_μB": 1, "moment_on_the_guest_μB": 0.25, "highest_filled_orbital": {"eV": 2.87, "percent_on_the_guest": 40}, "lowest_empty_orbital": {"eV": 4.06, "percent_on_the_guest": 48}}, "-1": {"nearest_atoms_Å": {"N": [1.41], "Al": [1.89, 2.13, 2.13]}, "largest_move_of_a_host_atom_Å": 1.12, "the_cell's_moment_μB": 2, "moment_on_the_guest_μB": 0.41, "highest_filled_orbital": {"eV": 3.0, "percent_on_the_guest": 36}, "lowest_empty_orbital": {"eV": 4.4, "percent_on_the_guest": 35}}, "-2": {"nearest_atoms_Å": {"N": [1.47], "Al": [1.9, 2.0, 2.12]}, "largest_move_of_a_host_atom_Å": 1.36, "the_cell's_moment_μB": 1, "moment_on_the_guest_μB": 0.18, "highest_filled_orbital": {"eV": 3.08, "percent_on_the_guest": 31}, "lowest_empty_orbital": {"eV": 4.32, "percent_on_the_guest": 30}}, "-3": {"nearest_atoms_Å": {"N": [1.57], "Al": [1.94, 1.97, 1.98]}, "largest_move_of_a_host_atom_Å": 1.69, "the_cell's_moment_μB": 0, "highest_filled_orbital": {"eV": 3.0, "percent_on_the_guest": 22}, "lowest_empty_orbital": {"eV": 5.8, "percent_on_the_guest": 1}}}}, "HSE06": {"moments_and_shares": "Hirshfeld's and Voronoi's, in our DFT code", "by_charge": {"+3": {"nearest_atoms_Å": {"N": [1.49, 1.5, 1.5], "Al": [2.18]}, "largest_move_of_a_host_atom_Å": 0.31, "the_cell's_moment_μB": 0, "highest_filled_orbital": {"eV": -0.4, "percent_on_the_guest": 0}, "lowest_empty_orbital": {"eV": 4.39, "percent_on_the_guest": 34}}, "+2": {"nearest_atoms_Å": {"N": [1.59, 1.59, 1.6], "Al": [2.24]}, "largest_move_of_a_host_atom_Å": 0.25, "the_cell's_moment_μB": 1, "moment_on_the_guest_μB": 0.34, "highest_filled_orbital": {"eV": 2.11, "percent_on_the_guest": 37}, "lowest_empty_orbital": {"eV": 4.53, "percent_on_the_guest": 36}}, "+1": {"nearest_atoms_Å": {"N": [1.29], "Al": [1.98, 2.42, 2.42]}, "largest_move_of_a_host_atom_Å": 0.7, "the_cell's_moment_μB": 0, "highest_filled_orbital": {"eV": 0.42, "percent_on_the_guest": 29}, "lowest_empty_orbital": {"eV": 4.99, "percent_on_the_guest": 42}}, "0": {"nearest_atoms_Å": {"N": [1.35], "Al": [1.97, 2.1, 2.39]}, "largest_move_of_a_host_atom_Å": 0.89, "the_cell's_moment_μB": 1, "moment_on_the_guest_μB": 0.33, "highest_filled_orbital": {"eV": 3.04, "percent_on_the_guest": 38}, "lowest_empty_orbital": {"eV": 4.92, "percent_on_the_guest": 43}}, "-1": {"nearest_atoms_Å": {"N": [1.41], "Al": [1.89, 2.13, 2.14]}, "largest_move_of_a_host_atom_Å": 1.11, "the_cell's_moment_μB": 2, "moment_on_the_guest_μB": 0.58, "highest_filled_orbital": {"eV": 3.18, "percent_on_the_guest": 36}, "lowest_empty_orbital": {"eV": 5.14, "percent_on_the_guest": 31}}, "-2": {"nearest_atoms_Å": {"N": [1.46], "Al": [1.91, 2.0, 2.12]}, "largest_move_of_a_host_atom_Å": 1.36, "the_cell's_moment_μB": 1, "moment_on_the_guest_μB": 0.27, "highest_filled_orbital": {"eV": 3.27, "percent_on_the_guest": 33}, "lowest_empty_orbital": {"eV": 5.04, "percent_on_the_guest": 29}}, "-3": {"nearest_atoms_Å": {"N": [1.57], "Al": [1.95, 1.97, 1.98]}, "largest_move_of_a_host_atom_Å": 1.69, "the_cell's_moment_μB": 0, "highest_filled_orbital": {"eV": 3.1, "percent_on_the_guest": 25}, "lowest_empty_orbital": {"eV": 6.49, "percent_on_the_guest": 1}}}}, "DD-RSH-CAM": {"moments_and_shares": "Hirshfeld's and Voronoi's, in our DFT code", "by_charge": {"+3": {"nearest_atoms_Å": {"N": [1.48, 1.48, 1.49], "Al": [2.18]}, "largest_move_of_a_host_atom_Å": 0.32, "the_cell's_moment_μB": 0, "highest_filled_orbital": {"eV": -0.42, "percent_on_the_guest": 0}, "lowest_empty_orbital": {"eV": 5.59, "percent_on_the_guest": 32}}, "+2": {"nearest_atoms_Å": {"N": [1.59, 1.59, 1.59], "Al": [2.24]}, "largest_move_of_a_host_atom_Å": 0.25, "the_cell's_moment_μB": 1, "moment_on_the_guest_μB": 0.34, "highest_filled_orbital": {"eV": 2.25, "percent_on_the_guest": 37}, "lowest_empty_orbital": {"eV": 5.62, "percent_on_the_guest": 35}}, "+1": {"nearest_atoms_Å": {"N": [1.28], "Al": [1.98, 2.42, 2.41]}, "largest_move_of_a_host_atom_Å": 0.7, "the_cell's_moment_μB": 0, "highest_filled_orbital": {"eV": 0.41, "percent_on_the_guest": 30}, "lowest_empty_orbital": {"eV": 6.06, "percent_on_the_guest": 41}}, "0": {"nearest_atoms_Å": {"N": [1.34], "Al": [1.98, 2.1, 2.39]}, "largest_move_of_a_host_atom_Å": 0.89, "the_cell's_moment_μB": 1, "moment_on_the_guest_μB": 0.33, "highest_filled_orbital": {"eV": 3.22, "percent_on_the_guest": 39}, "lowest_empty_orbital": {"eV": 5.98, "percent_on_the_guest": 42}}, "-1": {"nearest_atoms_Å": {"N": [1.4], "Al": [1.9, 2.14, 2.14]}, "largest_move_of_a_host_atom_Å": 1.11, "the_cell's_moment_μB": 2, "moment_on_the_guest_μB": 0.58, "highest_filled_orbital": {"eV": 3.39, "percent_on_the_guest": 38}, "lowest_empty_orbital": {"eV": 6.25, "percent_on_the_guest": 31}}, "-2": {"nearest_atoms_Å": {"N": [1.46], "Al": [1.91, 2.01, 2.12]}, "largest_move_of_a_host_atom_Å": 1.35, "the_cell's_moment_μB": 1, "moment_on_the_guest_μB": 0.27, "highest_filled_orbital": {"eV": 3.48, "percent_on_the_guest": 35}, "lowest_empty_orbital": {"eV": 6.13, "percent_on_the_guest": 28}}, "-3": {"nearest_atoms_Å": {"N": [1.57], "Al": [1.96, 1.98, 1.99]}, "largest_move_of_a_host_atom_Å": 1.69, "the_cell's_moment_μB": 0, "highest_filled_orbital": {"eV": 3.32, "percent_on_the_guest": 26}, "lowest_empty_orbital": {"eV": 7.41, "percent_on_the_guest": 1}}}}}, "structure": {"host": {"relaxed_in": "r²SCAN", "relaxed_by": "our DFT code", "cell": {"a": 3.107, "c": 4.979}, "sites": [["Al", "2b", "1/3", "2/3", 0], ["N", "2b", "1/3", "2/3", 0.3816]], "starting_structure": "a measured one from the Crystallography Open Database"}, "defect_in_r²SCAN": {"supercell_vectors_Å": [[7.768, 2.691, -4.979], [-1.554, 8.072, -4.979], [7.768, 2.691, 4.979]], "the_16_nearest_atoms_from_the_guest_by_charge_Å": {"+3": [["N", -0.01, -1.5, 0.11], ["N", 1.29, 0.75, 0.1], ["N", -1.3, 0.75, 0.1], ["Al", -0.01, 2.0, 0.86], ["Al", 1.74, -1.01, 0.86], ["Al", -1.74, -1.0, 0.86], ["Al", 1.54, 0.9, -1.91], ["Al", -0.01, -1.78, -1.91], ["Al", -1.56, 0.9, -1.91], ["N", 1.56, -0.9, -2.38], ["N", -0.01, 1.82, -2.38], ["N", -1.58, -0.9, -2.38], ["N", 1.57, -0.91, 2.68], ["N", -0.01, 1.82, 2.68], ["N", -1.58, -0.9, 2.68], ["N", 0.0, 3.65, 0.12]], "+2": [["N", 0.0, -1.55, 0.35], ["N", 1.34, 0.78, 0.35], ["N", -1.35, 0.78, 0.35], ["Al", -1.7, -0.98, 1.09], ["Al", 0.0, 1.96, 1.09], ["Al", 1.71, -0.98, 1.09], ["Al", -0.01, -1.74, -1.64], ["Al", 1.5, 0.88, -1.64], ["Al", -1.52, 0.88, -1.65], ["N", 1.59, -0.92, -2.17], ["N", -0.01, 1.85, -2.17], ["N", -1.61, -0.92, -2.17], ["N", 1.56, -0.9, 2.92], ["N", -0.01, 1.82, 2.92], ["N", -1.58, -0.9, 2.92], ["N", -3.15, -1.82, 0.36]], "+1": [["N", 0.0, 0.0, 1.3], ["Al", 0.0, 0.0, -1.98], ["Al", -0.01, 1.98, 1.38], ["Al", -1.72, -0.98, 1.38], ["Al", 1.71, -0.99, 1.38], ["N", 1.63, -0.94, -2.02], ["N", -1.63, -0.93, -2.02], ["N", -0.01, 1.88, -2.02], ["N", -1.55, -2.66, 0.62], ["N", 1.53, 2.68, 0.62], ["N", -1.54, 2.69, 0.62], ["N", -3.1, 0.0, 0.62], ["N", 3.1, -0.01, 0.62], ["N", 1.56, -2.68, 0.62], ["Al", -1.55, -2.66, -1.3], ["Al", 1.53, 2.68, -1.3]], "0": [["N", -0.31, 0.18, 1.3], ["Al", -0.15, 0.08, -1.95], ["Al", 1.54, -0.9, 1.1], ["Al", -0.2, 2.06, 1.19], ["Al", -1.89, -0.86, 1.19], ["N", 1.47, -0.85, -2.24], ["N", -0.16, 1.94, -2.2], ["N", -1.76, -0.83, -2.21], ["N", 3.0, 0.08, 0.43], ["N", 1.43, -2.64, 0.43], ["N", 1.36, 2.76, 0.44], ["N", -1.71, -2.57, 0.43], ["Al", 2.93, 0.06, -1.49], ["Al", 1.41, -2.58, -1.49], ["N", -1.72, 2.8, 0.43], ["N", -3.28, 0.08, 0.43]], "-1": [["N", -1.12, -0.65, -0.56], ["Al", 1.57, 0.89, 0.55], ["Al", -0.28, -2.06, 0.46], ["Al", -1.93, 0.78, 0.46], ["Al", -0.25, -0.16, -2.18], ["Al", -0.17, -0.12, 2.79], ["N", 1.45, 0.82, 2.44], ["N", 1.41, 2.62, -0.14], ["N", 3.01, -0.1, -0.14], ["N", -1.81, 0.77, 2.35], ["N", -0.22, -1.97, 2.35], ["N", 1.35, 0.76, -2.69], ["N", -1.81, 2.56, -0.16], ["N", 1.32, -2.85, -0.17], ["N", -1.78, 0.81, -2.73], ["N", -0.17, -1.97, -2.73]], "-2": [["N", -1.26, -0.73, -0.2], ["Al", 1.55, 0.88, 0.67], ["Al", -0.03, -0.04, -2.0], ["Al", -0.17, -2.01, 0.63], ["Al", -1.84, 0.86, 0.63], ["Al", -0.06, -0.05, 2.9], ["N", 1.49, 2.65, 0.01], ["N", 3.08, -0.02, -0.02], ["N", 1.44, -2.79, -0.01], ["N", 1.57, 0.89, 2.58], ["N", -1.7, 2.65, 0.0], ["N", -1.7, 0.85, 2.51], ["N", -0.1, -1.92, 2.51], ["N", -1.64, 0.85, -2.57], ["N", 1.53, 0.88, -2.64], ["N", -0.06, -1.87, -2.57]], "-3": [["N", 1.06, 0.76, -0.88], ["Al", -1.66, -0.88, 0.51], ["Al", 1.52, -1.05, 0.68], ["Al", -0.12, 1.88, 0.62], ["Al", -0.16, -0.01, -2.05], ["Al", -0.13, -0.02, 2.85], ["N", 3.11, -0.15, 0.13], ["N", 1.49, -1.0, 2.58], ["N", -1.74, -0.93, 2.45], ["N", -0.16, 1.87, 2.55], ["N", 1.46, -2.82, 0.01], ["N", 1.37, -1.04, -2.68], ["Al", 2.69, 0.02, -1.76], ["N", -1.71, 2.73, -0.04], ["N", -1.74, -2.72, -0.01], ["N", 1.42, 2.89, 0.16]]}}}, "notes": {"on all the methods": ["Charges from +3 to −3 were calculated, in a supercell of 64 atoms whose images lie 9.6 Å apart. There, at one mean-value k-point, away from Γ, VASP relaxed 149 defect structures with PBEsol, and then, with r²SCAN, the best at each charge that the defect held. A relaxation stops, often at its first step in the second functional, once it is predicted to gain under 4 meV more in the first or 8 meV in the second (16 after its first step), and that gain is counted. One that runs out of steps may have up to 50 meV left. The size correction (after Kumagai and Oba) uses a static permittivity of 7.8 to 9.2 by axis. Of the structures in PBEsol, 84 began from random places, at charges of +3, +2, +1, 0, −1, −2 and −3. Where PBEsol left other forms near the best there, the lowest few were relaxed in r²SCAN too. Last, seven in PBEsol began from the best structure of a nearby charge. That stage, with its finds carried to nearby charges, lowered the first supercell's own state by 0.23 eV at 0. Since the first supercell's size can decide between close structures, two more of them, at charges of +1 and −3, were relaxed in r²SCAN in a larger one too. For the charge +1 such a structure lies 0.19 eV (3% of HSE06's gap) below the earlier choice there, and 0.15 eV below it in the first supercell. It takes that one's place in both cells. A structure that was replaced didn't go on to the hybrids, in which it could be the lower.", "Only its likeliest places and some random ones were calculated, so a lower one may have been missed.", "A guest that takes a host atom's site, and leaves that atom between the others, can count as this defect too, but the search often misses such forms. The values aren't compared with those of the two as separate defects, which may cost less.", "At a charge of −3 it has in effect taken one N's site in the first supercell, so the atom without a site is the host's.", "Only the nearest neighbours are listed, so longer bonds may be left out.", "Every value leaves out spin–orbit coupling, which in r²SCAN hardly changes the host's gap.", "The host was relaxed with its symmetry kept. On a coarser k-mesh that both codes took, VASP's gap with the supercell's PAW files differs from our DFT code's in HSE06 by −0.013 eV (−0.2%), and in DD-RSH-CAM by −0.056 eV (−0.9%). The conduction-band bottom is set by our DFT code's gap, so depths below it from VASP's cells would change by as much against VASP's own.", "DD-RSH-CAM's share of exact exchange comes from the electronic permittivity in r²SCAN, and wasn't made self-consistent. Fitted to the screening in the random-phase approximation on r²SCAN's bands, its inverse range is 1.43 Å⁻¹.", "The search can still miss a lower structure. In 91 settled defects of a random sample, twelve further random starting structures at each charge that they held lowered the least energy at some Fermi level by over 0.1 eV in 11, in r²SCAN's first supercell. The median of those falls was 0.4 eV (17% of the gap), and the largest 1.9 eV. Counting unstable charges too, 27 of 424 states fell by over 0.1 eV. This record's values include no such further random structures.", "At a charge of 0, the stage with random starts replaced the search's earlier state, for a gain of under 0.5 eV. That earlier state didn't go on to any larger supercell or hybrid, where it could be the lower. ", "To scale any error here, 0.1 eV is 1.8% of this crystal's gap in HSE06. The tests and other runs of ours that the methods' notes cite mostly used earlier builds of the programs."], "on r²SCAN": ["Aligned by the mean electrostatic potential, HSE06's valence-band top lies 0.65 eV below r²SCAN's, and its conduction-band bottom 0.04 eV above r²SCAN's, whose gap is 4.91 eV with the supercell's settings. Unless it is said below, a deep level stays put while those edges move, so its depth changes by that edge's shift.", "With r²SCAN, VASP also relaxed the states that are stable or nearly so in a larger supercell, of 156 atoms whose images lie 12.3 Å apart, and corrected them likewise. That changed their energies by −0.24 eV at +3, −0.10 eV at +2, −0.07 eV at +1, +0.03 eV at 0, −0.01 eV at −1, +0.13 eV at −2 and +0.29 eV at −3. The results include those changes, while the structures and the relaxation that follows a capture are the first cell's. Any other charge takes the change of the nearest one that was repeated, or of that one's earlier structure where the larger cell chose another. Counting from the valence-band top, and with the structures that the larger cell chose, the first cell alone gave (+3/+2) at 2.08 eV; (+2/+1) at 2.60 eV; (+1/0) at 3.91 eV; (0/−1) at 4.53 eV; (−1/−2) at 4.98 eV; (−2/−3) at 5.29 eV. A still larger cell might move (+3/+2), (+1/0), (−1/−2) and (−2/−3) by up to as much again, either way.", "At a charge of +3, it has 3 N at 1.50 Å. At a charge of +2, with one unpaired electron and 58% of the atoms' spin on one B, it has 3 N at 1.59 Å. At a charge of +1, it has 1 N at 1.30 Å. At a charge of 0, with one unpaired electron and 69% of the atoms' spin on one B and one N, it has 1 N at 1.35 Å, and one N atom has moved 0.9 Å away from it. At a charge of −1, with two unpaired electrons and 69% of the atoms' spin on one B and one N, it has 1 N at 1.41 Å, and one N atom has moved 1.1 Å away from it.", "At a charge of +2 the defect can capture an electron from the conduction-band bottom, which frees 2.97 eV. The atoms then rearrange, by 8.0 amu^½ Å in mass-weighted distance, and give 1.34 eV to phonons, so the emission peaks at 1.63 eV. Of that relaxation, 0.24 eV is the correction for the cell's size, mostly for the ions' polarisation beyond it. The motion and its forces are only those within the cell. An atom moves by 1.5 Å or more, even to the nearest copy of the final structure. Any error in HSE06's gap passes into these energies. One pair of parabolas doesn't describe so long a move, so the phonons' energy, the Huang–Rhys factor and the barrier can't be trusted. In our tests of an earlier version of this method in GaN, emission peaks were 0.15 to 0.9 eV too low, or 4 to 26% of its gap.", "That near the conduction-band bottom, and at so high a charge, (−2/−3) may not lie in the gap at all, given the error of the correction for the cell's size.", "With the Fermi level less than 0.79 eV above the valence-band top its energy is below zero, so it would form until it had pushed the Fermi level back.", "The size correction reaches 2.8 eV in the first supercell, so the energy at a charge of +3 and −3 is less sure. Its structure at a charge of −2 and −3 isn't described here, and may differ by bonds that are broken or made. HSE06 often makes so wide a gap too narrow, by a few tenths of an eV or, in the widest, by over 2 eV, so levels may lie further from one edge or both than is given, and one just inside the true gap may be missed. The edges' error also passes into the formation energies of charged states, and of those with a shallow or localised carrier.", "The chemical potentials rest on energies at 0 K in r²SCAN, by our DFT code, of the elements, the host and any competing phases, each relaxed within its symmetry and searched for lower magnetic states in small cells. Those phases were picked from lists of known and predicted crystals by earlier calculations and learned potentials' estimates, so one may have been missed. Unmeasured cells that seem to be only the host with a little of the guest weren't counted."], "on HSE06": ["Our DFT code then relaxed the perfect cell and seven of the defect's structures in HSE06, on the same lattice. The perfect cell's atoms hardly moved. The valence-band top and the gap of 5.60 eV are HSE06's by our DFT code for the crystal's own cell, whose atoms were relaxed likewise, but on a k-mesh and with its symmetry kept. That hardly changed the gap.", "At each structure's end our DFT code searched for a lower electronic state, with the net spin free. The atoms were held in that search, so it can miss a state that is lower only once they have moved. For the states that count it found none more than 0.03 eV lower.", "With r²SCAN, VASP also relaxed the states that are stable or nearly so in a larger supercell, of 156 atoms whose images lie 12.3 Å apart, and corrected them likewise. That changed their energies by −0.24 eV at +3, −0.10 eV at +2, −0.07 eV at +1, +0.03 eV at 0, −0.01 eV at −1, +0.13 eV at −2 and +0.29 eV at −3. HSE06 wasn't run in that cell, and its energies at those charges are given the same changes. A still larger cell might move a level by up to as much again, either way. Any other charge takes the change of the nearest one that was repeated, or of that one's earlier structure where the larger cell chose another.", "As the Fermi level rises through the gap, the defect's charge goes from +3 to +2, then +1, then 0, then −1, then −2, then −3. (+3/+2) lies 2.30 eV above the valence-band top and 3.29 eV below the conduction-band bottom. (+2/+1) lies 2.63 eV above the valence-band top and 2.96 eV below the conduction-band bottom. (+1/0) lies 3.98 eV above the valence-band top and 1.62 eV below the conduction-band bottom. (0/−1) lies 4.40 eV above the valence-band top and 1.19 eV below the conduction-band bottom. (−1/−2) lies 4.95 eV above the valence-band top and 0.64 eV below the conduction-band bottom. (−2/−3) lies 5.29 eV above the valence-band top and 0.30 eV below the conduction-band bottom.", "Counting from the valence-band top, the study from r²SCAN's energies, in the same gap, has (+3/+2) at 2.22 eV; (+2/+1) at 2.63 eV; (+1/0) at 4.01 eV; (0/−1) at 4.49 eV; (−1/−2) at 5.12 eV; (−2/−3) at 5.44 eV.", "At a charge of +3, it has 3 N at 1.50 Å. At a charge of +2, with one unpaired electron and 34% of the atoms' spin on one B, it has 3 N at 1.59 Å. At a charge of +1, it has 1 N at 1.29 Å, and one Al atom has moved 0.7 Å away from it. At a charge of 0, with one unpaired electron and 50% of the atoms' spin on one B and one N, it has 1 N at 1.35 Å, and one N atom has moved 0.9 Å away from it. At a charge of −1, with two unpaired electrons and 47% of the atoms' spin on one B and one N, it has 1 N at 1.41 Å, and one N atom has moved 1.1 Å away from it.", "The defect's own relaxation in HSE06 gained 0.01 eV at +3, 0.01 eV at +2, 0.01 eV at +1, 0.01 eV at 0, 0.01 eV at −1, 0.00 eV at −2 and 0.01 eV at −3.", "At a charge of +2 the defect can capture an electron from the conduction-band bottom, which frees 2.96 eV. The atoms then rearrange, by 8.0 amu^½ Å in mass-weighted distance, and give 1.21 eV to phonons, so the emission peaks at 1.76 eV. Of that relaxation, 0.23 eV is the correction for the cell's size, mostly for the ions' polarisation beyond it. The motion and its forces are only those within the cell. An atom moves by 1.5 Å or more, even to the nearest copy of the final structure. Any error in HSE06's gap passes into these energies. One pair of parabolas doesn't describe so long a move, so the phonons' energy, the Huang–Rhys factor and the barrier can't be trusted. This hybrid's light, as it's calculated here, wasn't checked against measurement.", "HSE06 often makes so wide a gap too narrow, by a few tenths of an eV or, in the widest, by over 2 eV, so levels may lie further from one edge or both than is given, and one just inside the true gap may be missed.", "The search can miss holes that are trapped on separate anions, and the hybrid was given a further start for them only where its notes say so, on one choice of atoms. So a state with several holes may lie lower than any here, by some tenths of an eV or more, which would move or add levels on the valence band's side."], "on DD-RSH-CAM": ["Our DFT code then relaxed the perfect cell and seven of the defect's structures in DD-RSH-CAM, on the same lattice. The perfect cell's atoms hardly moved. The valence-band top and the gap of 6.40 eV are DD-RSH-CAM's by our DFT code for the crystal's own cell, whose atoms were relaxed likewise, but on a k-mesh and with its symmetry kept. That hardly changed the gap. DD-RSH-CAM's share of exact exchange falls from 100% at short range to 24% at long range, which is the inverse of the crystal's electronic permittivity, and is half way between at 0.3 Å.", "At each structure's end our DFT code searched for a lower electronic state, with the net spin free. The atoms were held in that search, so it can miss a state that is lower only once they have moved. For the states that count it found none more than 0.03 eV lower.", "With r²SCAN, VASP also relaxed the states that are stable or nearly so in a larger supercell, of 156 atoms whose images lie 12.3 Å apart, and corrected them likewise. That changed their energies by −0.24 eV at +3, −0.10 eV at +2, −0.07 eV at +1, +0.03 eV at 0, −0.01 eV at −1, +0.13 eV at −2 and +0.29 eV at −3. DD-RSH-CAM wasn't run in that cell, and its energies at those charges are given the same changes. A still larger cell might move a level by up to as much again, either way. Any other charge takes the change of the nearest one that was repeated, or of that one's earlier structure where the larger cell chose another.", "As the Fermi level rises through the gap, the defect's charge goes from +3 to +2, then +1, then 0, then −1, then −2, then −3. (+3/+2) lies 3.00 eV above the valence-band top and 3.40 eV below the conduction-band bottom. (+2/+1) lies 3.12 eV above the valence-band top and 3.28 eV below the conduction-band bottom. (+1/0) lies 4.63 eV above the valence-band top and 1.77 eV below the conduction-band bottom. (0/−1) lies 5.08 eV above the valence-band top and 1.32 eV below the conduction-band bottom. (−1/−2) lies 5.66 eV above the valence-band top and 0.73 eV below the conduction-band bottom. (−2/−3) lies 5.97 eV above the valence-band top and 0.43 eV below the conduction-band bottom.", "Counting from the valence-band top, the study from r²SCAN's energies, in HSE06's gap of 5.6 eV, has (+3/+2) at 2.22 eV; (+2/+1) at 2.63 eV; (+1/0) at 4.01 eV; (0/−1) at 4.49 eV; (−1/−2) at 5.12 eV; (−2/−3) at 5.44 eV. That puts (+3/+2) 3.37 eV, (+2/+1) 2.97 eV, (+1/0) 1.59 eV, (0/−1) 1.11 eV, (−1/−2) 0.47 eV and (−2/−3) 0.15 eV below HSE06's conduction-band bottom.", "At a charge of +3, it has 3 N at 1.48 Å. At a charge of +2, with one unpaired electron and 34% of the atoms' spin on one B, it has 3 N at 1.59 Å. At a charge of +1, it has 1 N at 1.28 Å. At a charge of 0, with one unpaired electron and 51% of the atoms' spin on one B and one N, it has 1 N at 1.34 Å, and one N atom has moved 0.9 Å away from it. At a charge of −1, with two unpaired electrons and 48% of the atoms' spin on one B and one N, it has 1 N at 1.40 Å, and one N atom has moved 1.1 Å away from it.", "The defect's own relaxation in DD-RSH-CAM gained 0.03 eV at +3, 0.02 eV at +2, 0.03 eV at +1, 0.01 eV at 0, 0.02 eV at −1, 0.01 eV at −2 and 0.02 eV at −3.", "At a charge of +2 the defect can capture an electron from the conduction-band bottom, which frees 3.28 eV. The atoms then rearrange, by 8.0 amu^½ Å in mass-weighted distance, and give 1.42 eV to phonons, so the emission peaks at 1.86 eV. Of that relaxation, 0.23 eV is the correction for the cell's size, mostly for the ions' polarisation beyond it. The motion and its forces are only those within the cell. An atom moves by 1.5 Å or more, even to the nearest copy of the final structure. Any error in DD-RSH-CAM's gap passes into these energies. One pair of parabolas doesn't describe so long a move, so the phonons' energy, the Huang–Rhys factor and the barrier can't be trusted. This hybrid's light, as it's calculated here, wasn't checked against measurement.", "The charge +2 is stable by only 0.06 eV, which is within this method's error, so it may not be stable at all.", "The search can miss holes that are trapped on separate anions, and the hybrid was given a further start for them only where its notes say so, on one choice of atoms. So a state with several holes may lie lower than any here, by some tenths of an eV or more, which would move or add levels on the valence band's side."]}, "run_times": ["HSE06 single point, with a search for lower states, in our DFT code (64 atoms): 76 s on 8 vCPUs (AMD EPYC).", "HSE06 relaxation, with a search for lower states, in our DFT code, 9 runs (64 to 65 atoms): 78 to 726 s each on 8 vCPUs (AMD EPYC, Intel Xeon).", "HSE06 band edges of the host in our DFT code, 2 runs (4 atoms): 5 to 7 s each on 16 vCPUs (AMD EPYC, Intel Xeon).", "HSE06 relaxation of the host's own cell in our DFT code (4 atoms): 16 s on 8 vCPUs (Intel Xeon).", "DD-RSH-CAM single point, with a search for lower states, in our DFT code, 2 runs (64 to 65 atoms): 79 to 127 s each on 8 vCPUs (AMD EPYC).", "DD-RSH-CAM relaxation, with a search for lower states, in our DFT code, 8 runs (64 to 65 atoms): 52 to 527 s each on 8 vCPUs (AMD EPYC, Intel Xeon).", "DD-RSH-CAM band edges of the host in our DFT code (4 atoms): 6 s on 16 vCPUs (AMD EPYC).", "DD-RSH-CAM relaxation of the host's own cell in our DFT code (4 atoms): 20 s on 8 vCPUs (Intel Xeon).", "DD-RSH-CAM relaxation, with a search for lower states, in our DFT code (65 atoms): 17 s on one H200.", "HSE06 single point, with a search for lower states, in our DFT code (65 atoms): 8 s on one H200.", "HSE06 single point of a reference in our DFT code (12 atoms): 19 s on 8 vCPUs (AMD EPYC).", "r²SCAN single point, with a search for lower states, in our DFT code, 8 runs (64 to 65 atoms): 20 to 68 s each on 8 vCPUs (AMD EPYC, Intel Xeon).", "r²SCAN single point of a reference in our DFT code (12 atoms): 3 s on 8 vCPUs (AMD EPYC).", "G₀W₀ of the host in our DFT code (4 atoms): 4 s on 16 vCPUs (AMD EPYC).", "G₀W₀ of a doped supercell in our DFT code, 3 runs (65 atoms): 22 to 73 s each on 16 vCPUs (AMD EPYC, Intel Xeon)."]}